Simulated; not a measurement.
{"series": "The residual resistivity of W (bcc) with Re on sites of W", "what_changes": "their number", "about": "These values are gathered from the members' own records, and the series may have further members that aren't given here. A pair of members is compared in the methods that have both. The methods disagree on it if two put it in opposite orders, each by more than any stated margin, and it's otherwise too close to tell if one is within that margin. Signs are counted likewise. A percentage is null where the mean size is within the margin. Agreement between methods doesn't show that they're right.", "quantities": [{"quantity": "the residual resistivity, in µΩ·cm", "methods_and_checks": ["The Kubo–Greenwood formula on plane-wave DFT in VASP, with our own extrapolation from an added scattering rate η to none, in three random supercells of about 200 sites, with their atoms at rest after relaxations by a learned potential and then PBEsol. The cells' scatter leaves a value unsure by several per cent or more, in all the methods alike, so close members' order is unsure. We didn't calculate whether a crystal would hold so much disorder. We compared about 680 of our results with about 3 defects for each 100 sites, in PBEsol, with the dilute limit by another method and program, which they needn't match exactly. In hosts with ample carriers, about 530 defects with no spin gave a median of 0.99 times that limit, with four fifths between 0.78 and 1.22 times, and all between 0.3 and 2.5. Another 70 weak scatterers, whose limit is under 5 µΩ·cm, gave 0.8 to 2.3 times, and 34 that were run with spin 0.2 to 1.9. In semimetals and other hosts with few carriers, 46 gave 0.1 to 3.3 times. That leaves out the cases that we call unresolved and ten whose guests lay in another place, and no larger amount was compared. The functionals share these errors, so their spread is no bound on them. This method narrowly passed its lab check on crystals. r²SCAN (or PBEsol, for three with moments) was off by a factor of 1.32 on average, where our limit for passing is 1.35, against the measured residual resistivities of 21 crystals with 2 to 26% of vacancies or solutes. It gave 0.6 to 1.3 times the measured value, but 3.5 times for one nitride whose perfect crystal is unstable. It put in the right order all ten pairs that differ only in amount, and whose measured values differ by over 20%. None had interstitials or exchanged atoms, and none was of NiAl, TiN, Ru, Mo, Rh or Ir."], "members": [{"member": "6.0 for each 100 of all its sites", "note": "Spin–orbit coupling, which these values lack, raised the resistivity of a lone defect of their sort by 20% in our other runs.", "r²SCAN": 3.3, "PBEsol": 2.9, "LDA": 2.7}, {"member": "25.0 for each 100 of all its sites", "note": "Spin–orbit coupling, which these values lack, raised the resistivity of a lone defect of their sort by 20% in our other runs.", "r²SCAN": 13.6, "PBEsol": 12.7, "LDA": 11.5}], "agreement": {"margin": 2.0, "all methods": {"on_each_member's_sign": {"agree": 2, "disagree": 0}, "on_each_pair's_order": {"agree": 1, "disagree": 0}}, "PBEsol against r²SCAN": {"on_each_member's_sign": {"agree": 2, "disagree": 0}, "on_each_pair's_order": {"agree": 1, "disagree": 0}, "mean_difference": -0.65, "mean_absolute_difference_as_percent_of_the_mean_size": 7.7, "mean_absolute_difference_in_changes_between_members_as_percent_of_their_mean_size": 4.9}, "LDA against r²SCAN": {"on_each_member's_sign": {"agree": 2, "disagree": 0}, "on_each_pair's_order": {"agree": 1, "disagree": 0}, "mean_difference": -1.35, "mean_absolute_difference_as_percent_of_the_mean_size": 16.0, "mean_absolute_difference_in_changes_between_members_as_percent_of_their_mean_size": 14.6}}}]}